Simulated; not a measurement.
{"formula": "Eu2Fe2Ge2C", "space_group": "C2/m", "property": "Mössbauer parameters", "of": {"nucleus": "151Eu"}, "method": {"name": "r²SCAN", "program": "dft", "known_error": "In our tests its isomer shifts missed 26 measured ones by 1.3 mm/s on average, of a range of 14."}, "notes": ["The parameters are for atoms at rest. Velocities are for the γ ray of 21.54 keV. The coupling is eQVzz, for the ground level's tabulated quadrupole moment Q of +903 mb (Stone, IAEA, INDC(NDS)-0833, 2021).", "The isomer shift is against EuF₃, from the density at the nucleus by a straight line that is fitted to the measured shifts of 26 sites. It spreads the shifts of Eu(II) about half as widely again as they are measured. For Eu(III) it has held only in oxides and a fluoride. Beside Cl and Br, r²SCAN left that ion partly divalent, and its shift 4 mm/s too low. We haven't compared this nucleus's calculated couplings with measured ones.", "Spin–orbit coupling is left out, which can move the gradients at and beside Eu. In our tests it moved some heavy elements' by next to nothing, and Bi's in Bi₂Se₃ by over half.", "The gradients are those of the magnetic state, whose order, uneven filling of the orbitals or slight distortion can give a site a gradient or an asymmetry that the structure's symmetry forbids.", "In a metal, Eu that is really trivalent or of intermediate valence can come out too nearly divalent, with a shift that is several mm/s too low.", "Where the asymmetry is near 1, the signs and Vzz's axis say little.", "A range runs over a site's atoms, which the magnetic state makes differ.", "The remaining notes are on the crystal's structure and ground state.", "r²SCAN puts Eu's filled 4f levels too high, which narrows the gap of a compound of divalent Eu or closes it, and its volume can be 5% too small. It also binds trivalent Eu too weakly, by about 0.6 eV for each Eu atom beyond its usual error, in our test against measurement. r²SCAN puts the magnetic metals Cr, Fe and Co too low in energy beside many of their compounds, so one that has been made can seem unstable, most of all where that element is among its competing phases.", "r²SCAN can give a metal moments that are too large, or that the real one lacks, and can choose the wrong order."], "caution": "The crystal's structure or ground state is in some doubt; see the notes after the results.", "values": {"sites": {"Eu": {"isomer_shift_mm_per_s": -7.1, "quadrupole_coupling_mm_per_s": {"from": -5.23, "to": 4.42}, "Vzz_1e21_V_per_m2": {"from": -4.16, "to": 3.52}, "asymmetry": {"from": 0.47, "to": 0.89}}}}, "structure": {"cell": {"a": 11.103, "b": 4.121, "c": 7.15, "beta": 129.24}, "sites": [["Eu", "4i", 0.4405, 0, 0.7056], ["Fe", "4i", 0.1918, 0, 0.0866], ["Ge", "4i", 0.1706, 0, 0.7282], ["C", "2a", 0, 0, 0]], "relaxed_in": "r²SCAN", "starting_structure": "a calculated one from the Open Quantum Materials Database"}, "ground_state": {"method": "r²SCAN", "program": "dft", "energy_above_hull_meV_per_atom": 84, "magnetic_order": "ferrimagnetic", "kind_of_order_is_decided_in_this_method": false}, "notes_on_the_results": {"notes": ["No hyperfine field is given, since in our tests at Eu and Gd its contact part was 3 to 8 times the whole measured field.", "The remaining notes are on the crystal's structure and ground state.", "The magnetic order is undecided, since the lowest states are too close to rank with confidence.", "In its magnetic order, a distortion shifts atoms by up to 0.02 Å, which is averaged out in the structure that is given."]}, "run_times": {"this_property": ["r²SCAN single point with electric field gradients, 2 runs (7 atoms, spin-polarised): 3.6 min (1,512 k-points) and 8.2 min (3,200 k-points) on 16 vCPUs (Intel Xeon)."]}}